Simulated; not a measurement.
{"formula": "In2Te3", "space_group": "Cm", "property": "refractive index and optical absorption", "method": {"name": "r²SCAN+rVV10 by independent particles, moved to HSE06's gap, without excitons, local fields, phonons or spin–orbit coupling", "program": "dft", "known_error": "In our tests on 54 crystals with direct gaps over 1.2 eV, it missed the refractive index measured below the gap by 3% on average, while Abbe numbers were about a quarter too high, and absorption near the edge was often only half the measured."}, "notes": ["Local fields would lower the index and the absorption most for light polarised perpendicular to its layers. In our tests on four layered semiconductors, that index less the one within the layers was 0.2 to 0.6 too high, so a large birefringence may be half the real one, and a small one many times too small or of the wrong sign. If p, d or f levels of Te form a band edge, spin–orbit coupling mixes them, which can brighten a weak or forbidden transition, though not one that parity forbids, and can shrink the spread between polarisations.", "The remaining notes are on the crystal's structure and ground state.", "With spin–orbit coupling a gap in r²SCAN+rVV10 is usually too narrow, so it needn't be nearer the real one than the gap without."], "caution": "Some of these results are doubtful; see the notes after them.", "structure": {"cell": {"a": 7.548, "b": 4.26, "c": 10.319, "beta": 87.28}, "sites": [["In", "2a", 0, 0, 0], ["In", "2a", 0.2747, 0, 0.5891], ["Te", "2a", -0.0414, 0, 0.4523], ["Te", "2a", 0.4959, 0, 0.8009], ["Te", "2a", 0.6729, 0, 0.1419]], "relaxed_in": "r²SCAN+rVV10", "starting_structure": "a calculated one from the Alexandria database"}, "values": {"refractive_index_at_long_wavelengths": 3.44, "electronic_permittivity": 12.0, "refractive_index_at_589_nm": 4.09, "refractive_index_at_589_nm_by_polarisation": {"at 16° from c": 4.61, "along b": 3.8, "at 18° from a": 3.84}, "birefringence_at_long_wavelengths": 0.74, "birefringence_at_589_nm": 0.808, "abbe_number": null, "onset_of_direct_absorption_at_1_per_μm_eV": 1.33, "onset_above_band_gap_eV": 0.63, "onset_of_direct_absorption_at_10_per_μm_eV": 1.79, "direct_absorption_at_589_nm_per_μm": 44, "efficiency_of_an_ideal_solar_cell_0.5_μm_thick_by_direct_absorption_percent": 13.7}, "ground_state": {"method": "r²SCAN+rVV10", "program": "dft", "energy_above_hull_meV_per_atom": 39, "magnetic_order": "none"}, "notes_on_the_results": {"notes": ["Every transition is moved up by 0.23 eV, which makes the least direct gap 1.09 eV, as in HSE06. The band gap in HSE06 is 0.70 eV, and without phonons nothing is absorbed between the two.", "The transition across r²SCAN+rVV10's least direct gap, at Γ, is weak: its Kane energy 2|p|²/m is 0.02 eV, as a mean over polarisations. The first transition at that point whose mean Kane energy is 1 eV or more lies 0.16 eV higher.", "Some polarisation reaches 1 per μm at 1.24 eV, and at 1.57 eV all of them do, a spread of 0.33 eV. The first polarisation lies at 7° from c and the last nearly perpendicular to the bc plane, 87° apart.", "Up to 8 eV, the mean ε₂, smoothed by 0.1 eV, has peaks of 15 at 2.1 eV, 14 at 2.9 eV and 13 at 5.1 eV.", "Light of 589 nm lies above the direct gap, so the index there is the real part of a complex one, which we haven't tested and which can change fast with the wavelength. The mean index doesn't rise from 656 nm to 486, where it is 4.67 and 3.84, so it has no Abbe number.", "The mean indices, the absorption, its onsets and the efficiency are from n and k averaged over the three principal polarisations, whose permittivities are the eigenvalues of the complex tensor. The electronic permittivity is the mean of those eigenvalues in the static limit, and so needn't be the mean index squared. At 589 nm the three polarisations have indices of 3.75, 3.80 and 4.72, and coefficients 4πk/λ of 15, 28 and 89 per μm. The principal polarisations aren't all linear here, so their indices differ from those of linear ones, which give the birefringence. The onsets that are given for single polarisations are for linear ones, which needn't be these. Where the polarisations differ much, a real film or powder can be far from their mean, depending on its grains' size and orientation.", "Sunlight (AM1.5G) offers 60.5 mA/cm² above the band gap of 0.70 eV, of which a film 500 nm thick on a mirror, with no reflection at its front, absorbs 35.9 by direct transitions. With only the radiative loss of a perfect absorber with that gap, a film's efficiency would be 13.7%. With so indirect a gap a real film also absorbs with a phonon's help, as silicon does, and could be far more efficient.", "Spin–orbit coupling, which is left out, narrows the least direct gap by 0.07 eV, and may move the onsets by as much.", "The onsets share the error of HSE06's gap. In our tests on 27 semiconductors to which it gave under 1 eV, HSE06 missed the measured gap by 0.2 eV on average.", "The remaining notes are on the crystal's structure and ground state.", "The crystal's relaxation moved far from the starting structure.", "The crystal lies 39 meV per atom above another structure of this formula, one from our own calculations in space group Cc.", "In r²SCAN+rVV10, a gap as narrow as this crystal's is often half the real one, or less."]}, "run_times": {"this_property": ["HSE06 single point with band energies (5 atoms, 98 k-points, bands at 8 k-points): 41 s on 16 vCPUs (AMD EPYC).", "r²SCAN+rVV10 single point with independent-particle optics (5 atoms, 192 k-points, 96-point k-mesh for the optics, 67 bands, k·p interpolation between the k-points): 45 s on 4 vCPUs (AMD EPYC).", "r²SCAN+rVV10 single point with independent-particle optics (5 atoms, 192 k-points, 1 k-point for the optics, 9 empty bands): 32 s on 4 vCPUs (AMD EPYC).", "Together these used 16 vCPU-minutes."]}}